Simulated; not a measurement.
{"formula": "NbF5", "space_group": "C2/m", "property": "a calculation that gave no result", "of": "relaxed structure and ground state", "method": {"name": "AM05", "program": "VASP 6.6.1", "in_general": "The crystal is relaxed with density functional theory in VASP, a plane-wave PAW code, using AM05, a GGA functional, with spin. DFT starts from a learned potential's guess (PET-MAD or PET-OMat) where that lies near the starting structure, and from the starting structure too where the guess goes far. A few collinear magnetic orders are tried wherever a moment survives, and the relaxation keeps the starting symmetry unless such an order lowers it. All this is at 0 K, for perfectly ordered crystals, without zero-point energy, spin–orbit coupling, a Hubbard U or long-range dispersion forces. VASP gives the energies, forces and stresses, and our own optimiser moves the atoms and the cell, with the stress corrected for the finite cutoff."}, "notes": ["Its times may leave out other runs that it had begun."], "structure": {"relaxed_in": null, "starting_structure": "a calculated one from the Materials Project", "before_relaxation": {"space_group": "C2/m", "cell": {"a": 9.51, "b": 14.378, "c": 4.941, "beta": 98.57}, "sites": [["Nb", "4g", 0, 0.2051, 0], ["Nb", "4i", 0.2626, 0, 0.7419], ["F", "4i", 0.1276, 0, 0.4227], ["F", "4i", 0.3468, 0, 0.1153], ["F", "8j", 0.1129, 0.1861, 0.3434], ["F", "8j", 0.122, 0.2904, 0.873], ["F", "8j", 0.1235, 0.0963, 0.8799], ["F", "8j", 0.1273, 0.4021, 0.3538]]}}, "notes_on_the_results": {"notes": ["The electrons did not reach self-consistency."]}, "run_times": {"this_calculation": ["VASP, AM05 single point (24 atoms, 16 k-points, spin-polarised, light settings): 55 s on 32 vCPUs (AMD EPYC).", "The learned potential PET-OMat, finite-difference Hessian to precondition DFT's relaxation (24 atoms): 13 s on 4 vCPUs (AMD EPYC).", "VASP, AM05 relaxation, with its SCF unconverged, 2 runs (24 atoms, 16 k-points): 49 min to 4.1 h each on 32 vCPUs.", "VASP, check of an input that wasn't run, unfinished: 1 s on 32 vCPUs (AMD EPYC).", "Together these used 157 vCPU-hours."]}}